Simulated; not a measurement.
{"material": "amorphous Al₈₆Mg₁₄ oxide", "family": "amorphous high-κ oxides", "design": {"base": "Al", "second": "Mg", "second_percent": 14, "third": null, "third_percent": 0, "fourth": null, "fourth_percent": 0, "nitrogen": 0}, "nominal_atomic_percent": {"Al": 35.39, "Mg": 5.76, "O": 58.85}, "method": "One cell of this glass, which learned potentials quenched from the melt and DFT then relaxed. One cell's values scatter about the glass's. Springs kept the hot anions from pairing. So fast a quench leaves more disorder than a real glass has, and the composition may really crystallise or unmix. VASP then calculated the cells in r²SCAN+rVV10 at one k-point, without spin. A learned potential proposes how the ions follow a strain or a field, and directions in which it slides are pinned. That can leave one cell's modulus a fifth too high. The moduli are Voigt's averages, an upper bound. Neighbours are counted within 1.32 times the cation's usual distance to its three nearest anions, and their means are over the cations. The mean bond length averages each kind of bond's median. The formation energy is from the elements' crystals and molecules, with no correction. The electrons' responses are plain r²SCAN's. The spectrum is of independent electrons on a finer mesh, with the empty bands raised by HSE06's shift. Tauc's line is fitted where α is 30,000 to 200,000 per cm, and no gap is given where it ends well below the cells' lowest transitions. The index is at 633 nm, from ε∞ in a finite field, with that spectrum's dispersion.", "check_against_measurements": {"summary": "Against measurements on dense films and bulk glasses of oxides and oxynitrides, this method's mean error, and its root-mean-square error in a change, were: density 1% low and 5% (45 cases); Young's modulus 18% low and 21% (29 cases); index 1% high and 3% (34 cases); dielectric constant κ 3% low and 37% (76 cases); Tauc gap 13% low and 23% (31 cases, and 1 with no value). Over amorphous materials of all sorts, they were 1% high and 2% for 50 bond lengths, and 1% high and 13% for 53 coordination numbers. No formation energy or thermal conductivity was compared.", "properties": {"density": {"bar": "met", "least_change_taken_as_resolved": "12%"}, "Young's modulus": {"bar": "missed, with an error in a change of 21% (23% among films), against a bar of 11% and 64% for predicting no change", "least_change_taken_as_resolved": "26%"}, "refractive index": {"bar": "missed, with an error in a change of 4.1% among films, against a bar of 3.5% and 19% for predicting no change", "least_change_taken_as_resolved": "7%"}, "dielectric constant κ": {"bar": "missed, with an error in a change of 37% (45% among films), against a bar of 15% and 90% for predicting no change", "least_change_taken_as_resolved": "57%"}, "Tauc gap": {"bar": "missed, with an error in a change of 23%, against a bar of 9% and 39% for predicting no change", "least_change_taken_as_resolved": "26%"}, "mean bond length": {"bar": "missed, with an error in a change of 2.7% among films, against a bar of 2% and 22% for predicting no change", "least_change_taken_as_resolved": "4%"}, "mean coordination number": {"bar": "missed, with an error in a change of 13% (15% among films), against a bar of 10% and 69% for predicting no change", "least_change_taken_as_resolved": "17%"}}}, "atoms_in_the_cell": {"Al": 36, "Mg": 6, "O": 60}, "density_g_per_cm3": 2.999, "youngs_modulus_gpa": 135.149, "mean_coordination": 4.452, "mean_bond_length_angstrom": 1.822, "formation_energy_ev_per_atom": -3.189, "static_dielectric_constant": 7.793, "refractive_index": 1.65, "tauc_gap_ev": 5.286, "bulk_modulus_gpa": 109.825, "shear_modulus_gpa": 52.185, "electronic_dielectric_constant": 2.682, "hse06_gap_between_levels_at_gamma_ev": 5.467, "failures": [], "structure_from_the_learned_potential": {"cubic_cell_side_angstrom": 10.485, "positions_angstrom": {"Al": [[6.657, 4.355, 3.655], [9.594, 2.984, 4.41], [3.793, 1.154, 7.041], [5.096, 7.941, 4.57], [3.481, 6.049, 2.443], [10.128, 9.22, 7.638], [6.904, 2.16, 9.649], [0.194, 4.124, 9.482], [2.745, 3.946, 8.043], [10.099, 0.443, 2.996], [3.379, 8.863, 7.017], [4.777, 4.434, 0.155], [9.996, 8.053, 3.069], [2.2, 2.023, 4.179], [2.898, 8.586, 1.168], [1.394, 1.767, 1.02], [2.252, 7.875, 4.155], [5.469, 0.586, 5.073], [7.741, 9.613, 1.784], [0.995, 0.218, 5.911], [7.958, 8.207, 9.934], [10.393, 9.308, 0.081], [9.727, 6.833, 5.566], [8.751, 5.466, 2.771], [4.508, 3.685, 5.61], [9.952, 6.407, 0.333], [4.022, 1.729, 9.87], [9.851, 4.429, 6.947], [6.057, 6.793, 1.618], [1.959, 10.28, 9.298], [5.404, 6.969, 8.883], [8.442, 1.378, 6.771], [7.563, 5.076, 9.175], [7.42, 1.917, 2.211], [4.188, 2.794, 2.577], [6.83, 5.899, 6.28]], "Mg": [[2.503, 6.547, 9.648], [4.785, 10.134, 2.517], [7.57, 9.103, 5.426], [1.917, 4.779, 5.029], [5.105, 9.68, 9.476], [9.416, 1.334, 10.011]], "O": [[4.907, 7.09, 2.98], [9.838, 5.187, 1.537], [0.566, 8.126, 4.452], [5.932, 4.722, 5.216], [8.993, 9.526, 3.098], [5.432, 6.21, 0.044], [9.182, 2.891, 6.136], [10.233, 7.907, 1.315], [0.232, 0.03, 9.12], [8.525, 5.614, 6.321], [7.954, 2.175, 0.585], [3.417, 10.242, 8.366], [0.349, 2.738, 0.016], [4.3, 1.152, 3.664], [9.171, 8.303, 6.398], [9.881, 0.297, 6.658], [2.348, 6.169, 3.722], [6.395, 7.433, 5.62], [7.243, 0.567, 5.731], [1.717, 8.852, 10.317], [3.437, 4.785, 9.448], [9.031, 6.822, 3.839], [0.876, 0.545, 4.173], [6.134, 2.888, 2.949], [9.082, 4.322, 8.65], [1.475, 9.274, 6.976], [6.466, 8.383, 9.026], [9.65, 8.289, 9.134], [8.416, 4.165, 3.874], [0.819, 3.219, 4.403], [8.113, 1.618, 8.473], [4.385, 9.367, 0.743], [2.347, 2.236, 2.37], [8.598, 9.823, 0.237], [3.335, 4.569, 6.54], [5.574, 1.047, 9.436], [3.482, 3.471, 4.203], [8.97, 1.768, 3.225], [0.268, 0.369, 1.359], [6.639, 0.375, 2.098], [8.263, 6.411, 10.121], [5.831, 9.465, 4.14], [2.535, 0.995, 10.434], [0.704, 5.788, 9.78], [2.335, 1.366, 5.988], [4.353, 4.647, 1.961], [6.397, 5.81, 7.981], [3.465, 2.369, 8.325], [0.971, 3.829, 7.923], [5.038, 2.109, 6.128], [3.502, 7.958, 5.42], [6.367, 3.872, 9.738], [7.147, 8.088, 1.267], [2.899, 6.849, 1.027], [0.418, 5.597, 6.002], [3.849, 7.621, 8.33], [2.755, 8.955, 2.866], [7.013, 5.554, 2.41], [4.501, 10.143, 6.309], [4.498, 2.69, 0.719]]}}, "structure_relaxed_by_dft": {"cubic_cell_side_angstrom": 10.477, "positions_angstrom": {"Al": [[6.658, 4.358, 3.653], [9.592, 2.981, 4.405], [3.802, 1.148, 7.038], [5.089, 7.937, 4.566], [3.463, 6.04, 2.443], [10.119, 9.206, 7.634], [6.899, 2.153, 9.643], [0.196, 4.125, 9.477], [2.747, 3.934, 8.042], [10.09, 0.436, 3.0], [3.378, 8.856, 7.013], [4.773, 4.424, 0.155], [9.987, 8.042, 3.067], [2.212, 2.016, 4.175], [2.886, 8.588, 1.169], [1.389, 1.769, 1.021], [2.24, 7.872, 4.163], [5.474, 0.591, 5.064], [7.726, 9.604, 1.785], [0.996, 0.218, 5.909], [7.949, 8.205, 9.932], [10.38, 9.315, 0.089], [9.729, 6.832, 5.559], [8.75, 5.454, 2.747], [4.513, 3.687, 5.606], [9.951, 6.423, 0.31], [4.019, 1.713, 9.866], [9.849, 4.431, 6.945], [6.044, 6.784, 1.616], [1.948, 10.278, 9.282], [5.403, 6.96, 8.873], [8.441, 1.379, 6.764], [7.557, 5.072, 9.175], [7.412, 1.921, 2.215], [4.186, 2.798, 2.572], [6.833, 5.895, 6.277]], "Mg": [[2.502, 6.542, 9.642], [4.78, 10.133, 2.509], [7.549, 9.093, 5.443], [1.923, 4.772, 5.034], [5.103, 9.666, 9.464], [9.408, 1.34, 9.998]], "O": [[4.897, 7.079, 2.982], [9.843, 5.191, 1.509], [0.552, 8.11, 4.464], [5.938, 4.717, 5.217], [8.984, 9.514, 3.091], [5.429, 6.204, 0.04], [9.176, 2.893, 6.129], [10.219, 7.91, 1.314], [0.219, 0.033, 9.111], [8.528, 5.608, 6.31], [7.947, 2.17, 0.588], [3.412, 10.236, 8.357], [0.342, 2.737, 0.019], [4.291, 1.152, 3.662], [9.155, 8.293, 6.4], [9.875, 0.296, 6.656], [2.341, 6.166, 3.73], [6.387, 7.425, 5.615], [7.243, 0.569, 5.721], [1.708, 8.858, 10.313], [3.428, 4.775, 9.45], [9.029, 6.801, 3.829], [0.878, 0.541, 4.172], [6.127, 2.89, 2.953], [9.076, 4.324, 8.644], [1.473, 9.264, 6.975], [6.464, 8.377, 9.009], [9.644, 8.28, 9.138], [8.419, 4.157, 3.857], [0.825, 3.214, 4.405], [8.104, 1.615, 8.465], [4.374, 9.368, 0.74], [2.348, 2.237, 2.366], [8.583, 9.823, 0.239], [3.337, 4.557, 6.54], [5.573, 1.037, 9.427], [3.485, 3.475, 4.2], [8.961, 1.759, 3.228], [0.261, 0.371, 1.357], [6.63, 0.381, 2.096], [8.254, 6.409, 10.114], [5.826, 9.459, 4.132], [2.519, 1.004, 10.416], [0.706, 5.794, 9.749], [2.343, 1.359, 5.982], [4.342, 4.643, 1.951], [6.395, 5.798, 7.976], [3.479, 2.363, 8.319], [0.974, 3.813, 7.918], [5.039, 2.107, 6.117], [3.497, 7.955, 5.417], [6.363, 3.864, 9.733], [7.128, 8.084, 1.262], [2.889, 6.853, 1.029], [0.434, 5.601, 6.013], [3.851, 7.614, 8.321], [2.735, 8.949, 2.868], [7.01, 5.551, 2.402], [4.515, 10.128, 6.307], [4.5, 2.676, 0.721]]}}, "run_times": ["melt and quench on the learned potential PET-MAD-S 1.6, 6 runs (100 to 102 atoms): 6,402 to 7,022 s each on 4 vCPUs (AMD EPYC).", "r²SCAN+rVV10 relaxation in VASP, 6 runs (100 to 102 atoms): 191 to 325 s each on 16 vCPUs (AMD EPYC, Intel Xeon).", "r²SCAN response to a field in VASP, 4 runs (102 atoms): 488 to 923 s each on 16 vCPUs (AMD EPYC).", "r²SCAN+rVV10 force constants in VASP, 4 runs (102 atoms): 385 to 574 s each on 16 vCPUs (AMD EPYC, Intel Xeon).", "r²SCAN+rVV10 elastic constants in VASP, 6 runs (100 to 102 atoms): 475 to 959 s each on 16 vCPUs (AMD EPYC, Intel Xeon).", "HSE06 levels in VASP, 4 runs (102 atoms): 101 to 184 s each on 16 vCPUs (AMD EPYC, Intel Xeon).", "r²SCAN optical spectrum in VASP, 4 runs (102 atoms): 350 to 486 s each on 16 vCPUs (AMD EPYC, Intel Xeon)."]}